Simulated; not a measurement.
{"formula": "Na3UF8", "space_group": "I4/mmm", "property": "relaxed structure and formation energy", "method": {"name": "r²SCAN+U (U = 1 eV on uranium)", "program": "dft", "known_error": "On oxides and halides of Ce and uranium in our tests, it missed measured formation enthalpies by 0.04 eV per atom on average."}, "notes": ["A learned potential took the relaxation's first steps, and DFT finished it. No distortion of lower symmetry was looked for, except any that an order of spins or orbitals brings, so the crystal may be unstable against one.", "The values with spin–orbit coupling rest on a further run, with no atom moved and the spins started along c. All the others leave it out.", "The hull is built from a list of measured and predicted phases of these elements, in the same method. Most of those were relaxed by a learned potential and then loosely by DFT, which in a few left the potential's cell as it was.", "The energies of the metals with a U, and of O₂, F₂ and Cl₂, each have a shift that is fitted to measured formation enthalpies.", "In our tests on fluorides of Cr and Co, the method favoured the metal's higher valence by about 0.2 eV per metal atom, which bears on the energy above the hull.", "A label such as Na1 counts that element's sites, in the structure's order.", "The formation energy is relative to bcc Na, uranium's fitted energy and F₂'s fitted energy.", "Our list of phases has no other structure of this formula, so none was compared.", "The relaxed crystal is itself among the listed phases, one from the Materials Project.", "The moments on uranium are the spins alone, without the orbital moment, which opposes the spin and is usually as large or larger. The real moments on uranium, and their order, may be quite different, or they may vanish.", "Uranium has no stable isotope, so this crystal is radioactive.", "The formation energy isn't corrected for spin–orbit coupling.", "In our tests on UO₂, CeO₂ and CeF₃, the gap in r²SCAN+U was about 1 to 3 eV too narrow (against the measured gaps in Chen and Kaltsoyannis, J. Phys. Chem. C 126, 11426, 2022; Lukens et al., Chemical Science, 2023; and Itoh et al., Journal of Luminescence, 2009).", "With spin–orbit coupling a gap in r²SCAN+U is usually too narrow, so it needn't be nearer the real one than the gap without.", "r²SCAN+U can choose the wrong magnetic order, or give one to a crystal that really has none."], "caution": "Some of these results are doubtful; see the notes after them.", "structure": {"cell": {"a": 5.405, "c": 10.796}, "sites": [["Na", "2a", 0, 0, 0], ["Na", "4d", 0, 0.5, 0.25], ["U", "2b", 0, 0, 0.5], ["F", "16m", 0.2343, 0.2343, 0.3825]], "relaxed_in": "r²SCAN+U (U = 1 eV on uranium)", "before_relaxation": {"source": "a calculated one from the Materials Project", "space_group": "I4/mmm", "cell": {"a": 5.381, "c": 10.73}, "sites": [["Na", "2a", 0, 0, 0], ["Na", "4d", 0, 0.5, 0.25], ["U", "2b", 0, 0, 0.5], ["F", "16m", 0.2351, 0.2351, 0.3821]]}}, "values": {"formation_energy_eV_per_atom": -3.43, "energy_above_hull_meV_per_atom": 0, "band_gap_eV": 1.65, "gap_is_direct": false, "least_direct_gap_eV": 1.68, "density_g_per_cm3": 4.83, "volume_Å3_per_atom": 13.14, "magnetic_order": "ferromagnetic", "kind_of_order_is_decided_in_this_method": false, "net_moment_μB_per_formula_unit": 1.0, "band_gap_with_spin_orbit_eV": 1.39, "dimensions_of_bonding": 3, "is_polar": false, "nearest_neighbours_Å": {"U–F": 2.19, "Na–F": 2.39}, "neighbours": {"Na1": "8 F at 2.39 Å [NaF₈ cube]", "Na2": "8 F at 2.39 Å [NaF₈ cube]", "U": "8 F at 2.19 Å [UF₈ cube]", "F": "1 U at 2.19 Å and 3 Na at 2.39 Å"}, "shortest_distances_of_other_pairs_Å": {"Na–Na": 3.82, "Na–U": 3.82}, "lowest_mixture_of_other_formulas": [{"formula": "NaUF6", "space_group": "R-3", "share_of_atoms": 0.667, "formation_energy_eV_per_atom": -3.623, "structure_is_from": "our own calculations"}, {"formula": "NaF", "space_group": "Fm-3m", "share_of_atoms": 0.333, "formation_energy_eV_per_atom": -2.962, "structure_is_from": "the Materials Project"}], "energy_above_that_mixture_meV_per_atom": -28}, "notes_on_the_results": {"notes": ["Another state ties with parallel spins, which are shown by convention.", "The lowest orders that were compared lie within 1 meV per magnetic atom of each other, so in this method the crystal would order only below about 10 K, if at all, unless other pairs of spins couple more strongly.", "Through its 8 F, each Na shares edges with 8 Na and 4 U. Through its 8 F, U shares edges with 12 Na.", "The magnetic order is undecided, since the lowest states are too close to rank with confidence.", "The gap depends on the order: in r²SCAN+U and on the same k-points, another state, with opposed spins and no net moment, has a gap that is 0.09 eV wider.", "Occupations of the f shells' natural orbitals, out of 1 for each spin, with U = 1 eV on uranium: U, majority 0.99, 0.18, 0.12, 0.11 × 2, 0.08 × 2 and minority 0.18, 0.11, 0.10 × 2, 0.07 × 2, 0.06. These 5f orbitals are found without spin–orbit coupling, which would mix them, so the real states are combinations of them.", "The electrons with a U may settle in several states, and this is the lowest that a search found in this cell. The orbitals with a U have less symmetry than the starting structure, and the atoms were free to follow.", "Both edges of the gap belong to the majority spin. The least direct gap within one spin lies at the zone-boundary point k = (0.5, 0, 0.5). Here k is in the reciprocal axes of the conventional cell."]}, "run_times": {"relaxation_and_ground_state": ["r²SCAN+U single point, 15 runs: from 9 s (12 atoms, 36 k-points, light settings) to 42 s (24 atoms, 32 k-points, spin-polarised, light settings) on 4 vCPUs (AMD EPYC), summing to 4.9 min.", "r²SCAN+U search for the lowest filling of the orbitals, 2 runs (12 atoms, 16 k-points, spin-polarised, light settings): 7 to 60 s each on 4 vCPUs (AMD EPYC).", "r²SCAN+U relaxation (12 atoms, 75 k-points, spin-polarised, 6 steps): 67 s on 4 vCPUs (AMD EPYC).", "r²SCAN+U relaxation, 4 runs (spin-polarised): from 19 s (12 atoms, 245 k-points, 2 steps) to 47 s (24 atoms, 128 k-points, 2 steps) on 16 vCPUs (AMD EPYC), summing to 1.9 min.", "r²SCAN+U single point with band energies, 2 runs (12 atoms, 256 k-points, spin-polarised): 14 s (bands at 31 k-points) and 17 s (bands at 81 k-points) on 16 vCPUs (AMD EPYC).", "r²SCAN+U single point with band energies (12 atoms, 36 k-points, bands at 16 k-points, spin-polarised): 17 s on 4 vCPUs (AMD EPYC).", "r²SCAN+U+SOC single point with band energies, 2 runs (12 atoms, 36 k-points): 29 s (bands at 16 k-points) and 88 s (with a search for the band edges over many further k-points) on 16 vCPUs (AMD EPYC).", "Together these used 99 vCPU-minutes."]}}